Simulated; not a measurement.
{"formula": "LaCrFeC2", "space_group": "I-4m2", "property": "plasma frequency and Fermi velocity", "method": {"name": "r²SCAN", "program": "The DFT code and BoltzTraP2 26.3.1", "known_error": "In our tests on 28 metals, its plasma frequencies missed the measured ones by 13% in the median and were mostly too high, most of all in the magnets Fe and FeSn, at 1.7 and 2.6 times the measured."}, "notes": ["BoltzTraP2 interpolated the bands from 278 irreducible k-points. The sums over the Fermi surface are at 300 K, without spin–orbit coupling. The plasma frequency is Drude's, unscreened. All electrons are taken to have one mean free path λ, which isn't calculated. Correlations that make electrons heavier are left out.", "These are the figures of the magnetic order that is given, and can change much with that order.", "The remaining notes are on the crystal's structure and ground state.", "r²SCAN puts the magnetic metals Cr, Fe and Co too low in energy beside many of their compounds, so one that has been made can seem unstable, most of all where that element is among its competing phases.", "r²SCAN can give a metal moments that are too large, or that the real one lacks, and can choose the wrong order."], "values": {"plasma_frequency_eV": 3.34, "rms_fermi_velocity_1e5_m_per_s": 3.55, "resistivity_times_mean_free_path_1e-16_ohm_m2": 16.6, "lowest_plasma_frequency_eV": 3.08, "highest_plasma_frequency_eV": 3.46, "resistivity_times_mean_free_path_along_best_axis_1e-16_ohm_m2": 16.1, "resistivity_times_mean_free_path_along_worst_axis_1e-16_ohm_m2": 17.6, "spin_polarisation_of_current_percent": 2}, "structure": {"cell": {"a": 3.451, "c": 10.913}, "sites": [["La", "2a", 0, 0, 0], ["Cr", "2c", 0, 0.5, 0.25], ["Fe", "2d", 0, 0.5, 0.75], ["C", "4e", 0, 0, 0.3413]], "relaxed_in": "r²SCAN", "starting_structure": "a calculated one from the Alexandria database"}, "ground_state": {"method": "r²SCAN", "program": "dft", "energy_above_hull_meV_per_atom": 90, "magnetic_order": "ferromagnetic"}, "notes_on_the_results": {"notes": ["The plasma frequency is 3.46 eV in the ab plane and 3.08 along c, with a root mean square of 3.34.", "The resistivity times λ is 16.1 × 10⁻¹⁶ Ω m² in the ab plane and 17.6 along c, with a harmonic mean of 16.6.", "The mean plasma frequency is 2.38 eV for the majority spin and 2.34 eV for the minority spin, which add in squares. In these sums the two spins have 0.17 and 0.27 states per eV and atom, with root-mean-square velocities of 4.10 and 3.16 × 10⁵ m/s. With one relaxation time, the current's spin polarisation is 2%, in favour of the majority spin."]}, "run_times": {"this_property": ["r²SCAN single point with band energies (5 atoms, 1,568 k-points, bands at 108 k-points, spin-polarised): 58 s on 4 vCPUs (Intel Xeon).", "r²SCAN single point with band energies, 2 runs (5 atoms, 1,568 k-points, spin-polarised): 10 s (bands at 320 k-points) and 21 s (bands at 278 k-points) on 16 vCPUs (AMD EPYC).", "BoltzTraP2, band interpolation and Boltzmann transport, 2 runs (5 atoms, 9 bands): 7 s (108 irreducible k-points) and 8 s (278 irreducible k-points) on 4 vCPUs (AMD EPYC).", "Together these used 13 vCPU-minutes."]}}